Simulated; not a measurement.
{"formula": "Sc3CrAl3Ge2", "space_group": "P-62m", "property": "orbital make-up of the electronic states", "method": {"name": "r²SCAN, with Löwdin's projections of the states", "program": "our DFT code", "known_error": "In our tests on 61 crystals, our DFT code and VASP agreed within 0.05 eV on a centre and 1 point on a share nine times in ten, but another choice of orbitals often changes a share by 10 to 60% of itself, and typically moves a centre by 0.1 eV, or by 0.3 for an early metal's d and 0.7 for a metal's p."}, "notes": ["Our DFT code projects the states on free atoms' orbitals, made orthogonal by Löwdin's method, and our own script averages over energy, so counts and shares are approximate.", "A shell's centre is the mean energy of the middle 80% of its filled states, over all its element's atoms, and its marks are the means around their 10% and 90% points. Its count includes its share of the bonds, so a formally empty shell has one too.", "Energies are from the Fermi level, and states are counted down to −17 eV. A shell may have gaps between its marks, so its centre is a mean and needn't be a level. Weight in a distant band can pull a mark far out, and the centre too.", "Densities of states are of both spins, and are converged to about 5%, except beside narrow peaks and in dips. Those at the Fermi level are averaged over about 0.1 eV, so beside a steep edge they take in its tail.", "The rest of the states lies in shells that aren't named, such as most elements' outer s, or in no orbital, as between the atoms. Most metals' empty p shells aren't projected on, so their neighbours' counts and shares take in part of that weight.", "The d shell of Sc is wide enough to take in part of the neighbours' states, so its weight in the filled states and at the Fermi level can be too high.", "The remaining notes are on the crystal's structure and ground state.", "r²SCAN puts the magnetic metals Cr, Fe and Co too low in energy beside many of their compounds, so one that has been made can seem unstable, most of all where that element is among its competing phases.", "A non-collinear magnetic order, of which none was calculated, may be lower.", "r²SCAN can give a metal moments that are too large, or that the real one lacks, and can choose the wrong order."], "caution": "The crystal's structure or ground state is in some doubt; see the notes after the results.", "structure": {"cell": {"a": 6.701, "c": 4.082}, "sites": [["Sc", "3f", 0.4165, 0, 0], ["Cr", "1a", 0, 0, 0], ["Al", "3g", 0.7585, 0, 0.5], ["Ge", "2d", "1/3", "2/3", 0.5]], "relaxed_in": "r²SCAN", "starting_structure": "a calculated one from the Alexandria database"}, "values": {"filled_shells": {"Sc 3d": {"electrons_per_atom": 1.9, "centre_eV": -2.08, "lower_mark_eV": -5.8, "upper_mark_eV": -0.4}, "Cr 3d": {"electrons_per_atom": 5.2, "centre_eV": -2.01, "lower_mark_eV": -3.6, "upper_mark_eV": -0.8}, "Al 3p": {"electrons_per_atom": 2.3, "centre_eV": -3.5, "lower_mark_eV": -8.4, "upper_mark_eV": -1.0}, "Ge 4s": {"electrons_per_atom": 1.3, "centre_eV": -9.25, "lower_mark_eV": -10.6, "upper_mark_eV": -4.4}, "Ge 4p": {"electrons_per_atom": 3.2, "centre_eV": -3.23, "lower_mark_eV": -6.1, "upper_mark_eV": -1.2}}, "states_at_the_fermi_level_per_eV_per_atom": 0.28, "mean_states_per_eV_per_atom_in_ranges_from_the_fermi_level": {"−1.5 to 0 eV": 0.46, "−0.3 to 0 eV": 0.31, "0 to 0.3 eV": 0.22, "0 to 1.5 eV": 0.62}, "shares_at_the_fermi_level_percent": {"Sc 3d": 48, "Cr 3d": 20, "Al 3p": 15, "Ge 4p": 8, "Ge 4s": 1, "the rest": 9}, "states_at_the_fermi_level_per_eV_per_atom_of_its_element": {"Sc 3d": 0.4, "Cr 3d": 0.49, "Al 3p": 0.12, "Ge 4s": 0.013, "Ge 4p": 0.096}}, "ground_state": {"method": "r²SCAN", "program": "our DFT code", "energy_above_hull_meV_per_atom": 20, "magnetic_order": "antiferromagnetic"}, "notes_on_the_results": {"notes": ["Within 1.5 eV of the Fermi level the density of states, per eV and atom and averaged over about 0.1 eV, is highest (1.05) at the upper end of that range. Within 1.5 eV of the Fermi level it is lowest (0.21) at +0.15 eV.", "The remaining notes are on the crystal's structure and ground state.", "In its magnetic order, a distortion shifts atoms by up to 0.03 Å, which is averaged out in the structure that is given."]}, "run_times": {"this_property": ["Our DFT code, r²SCAN single point with density of states (36 atoms, 6×6×6 k-mesh, 11×11×11 k-mesh for the density of states, spin-polarised): 10 min on 16 vCPUs (AMD EPYC)."]}}